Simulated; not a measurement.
{"formula": "MnSbSe4", "space_group": "C2/m", "property": "electric field gradients and quadrupole couplings", "method": {"name": "r²SCAN+rVV10", "program": "dft", "known_error": "In our tests on 74 crystals, none a known magnet or with a U, 83 quadrupole couplings lay typically 10% from the measured ones, but small ones can be far off, and in four salts with nearly degenerate d orbitals Fe's Mössbauer splittings were mostly 1.6 to 3 times too large."}, "notes": ["The gradients are for atoms at rest. Vzz is the tensor's principal value of largest size. A coupling is the size of eQVzz/h, for the isotope's tabulated quadrupole moment Q (Stone, IAEA, INDC(NDS)-0833, 2021). A site's number counts its element's sites in the structure's order.", "Spin–orbit coupling is left out, which can move the gradients at and beside Sb. In our tests it moved some heavy elements' by next to nothing, and Bi's in Bi₂Se₃ by over half.", "The gradients are those of the magnetic state, whose order, uneven filling of the orbitals or slight distortion can give a site a gradient or an asymmetry that the structure's symmetry forbids. Where it makes a site's atoms differ, the largest is given. An NQR line leaves out the hyperfine field of that order, which would split it.", "The remaining notes are on the crystal's structure and ground state.", "Without a U, r²SCAN+rVV10 can turn an insulating sulfide or selenide with moments into a metal, as r²SCAN did GaV₄S₈ in our tests, though most such metals had no gap in HSE06 either.", "r²SCAN+rVV10 can give a metal moments that are too large, or that the real one lacks, and can choose the wrong order."], "caution": "Some of these results are doubtful; see the notes after them.", "structure": {"cell": {"a": 12.089, "b": 3.7, "c": 6.517, "beta": 99.99}, "sites": [["Mn", "2a", 0, 0, 0], ["Sb", "2d", 0, 0.5, 0.5], ["Se", "4i", 0.129, 0, 0.3413], ["Se", "4i", 0.3804, 0, 0.1043]], "relaxed_in": "r²SCAN+rVV10", "starting_structure": "a calculated one from the Alexandria database"}, "values": {"sites": {"Mn": {"Vzz_1e21_V_per_m2": 1.01, "asymmetry": 0.98, "isotope": "55Mn", "quadrupole_coupling_size_MHz": 8.1, "highest_NQR_line_MHz": 2.15}, "Sb": {"Vzz_1e21_V_per_m2": 1.91, "asymmetry": 0.03, "Vzz_axis": "at 81° to its shortest bond (to Se)", "isotope": "121Sb", "quadrupole_coupling_size_MHz": 25.0, "highest_NQR_line_MHz": 7.5}, "Se1": {"Vzz_1e21_V_per_m2": 9.6, "asymmetry": 0.7}, "Se2": {"Vzz_1e21_V_per_m2": 8.84, "asymmetry": 0.45}}}, "ground_state": {"method": "r²SCAN+rVV10", "program": "dft", "energy_above_hull_meV_per_atom": 39, "magnetic_order": "antiferromagnetic", "kind_of_order_is_decided_in_this_method": false}, "notes_on_the_results": {"notes": ["By Löwdin's projections, Sb's p orbital along the axis of Vzz holds 0.83 electrons, and the two across it 0.85 each on average. These counts move charge from anions to cations, so they compare only between sites with like neighbours, and to about 0.03 electron. In our tests an imbalance of under 0.2 electron followed the gradient poorly.", "At Mn, Se1 and Se2, a coarser mesh of k-points may change the gradient by up to a quarter, or by 0.04 × 10²¹ V/m² where it is small.", "Where the asymmetry is near 1, Vzz's sign and axis say little.", "The remaining notes are on the crystal's structure and ground state.", "The magnetic order is undecided, since the lowest states are too close to rank with confidence."]}, "run_times": {"this_property": ["r²SCAN+rVV10 single point with electric field gradients, 2 runs (12 atoms, spin-polarised): 38 s (324 k-points) and 62 s (704 k-points) on 16 vCPUs (AMD EPYC).", "r²SCAN+rVV10 single point (12 atoms, 320 k-points, spin-polarised): 49 s on 16 vCPUs (AMD EPYC).", "Together these used 40 vCPU-minutes."]}}